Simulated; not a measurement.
{"subject": "CdTe with P on 3.12% of the Te sites (4.5×10²⁰ cm⁻³)", "series": ["Dopants on 3.12% of the Te sites of CdTe (4.5×10²⁰ cm⁻³)", "P on Te in CdTe"], "host": {"name": "CdTe", "space_group": "F-43m", "conventional_vectors_ang": {"a": [6.517, 0.0, 0.0], "b": [0.0, 6.517, 0.0], "c": [0.0, 0.0, 6.517]}, "about": "Its lattice was relaxed beforehand in our DFT code, with r²SCAN+rVV10.", "conduction_edge_at": "Γ", "valence_edge_at": "Γ"}, "cell": {"about": "One neutral dopant in a periodic cell with the undoped lattice, so the dopants form an ordered array, all of them substitutional, with no pairs, clusters or compensating defects. It doesn't show whether so much can be dissolved, or how much of it would be active in a real sample. In particular, one neutral dopant can't form a negative DX centre by taking another's electron.", "formula": "Cd32Te31P", "nearest_dopants_apart_ang": 13.0, "vectors_ang": [[13.034, 0.0, 0.0], [0.0, 13.034, 0.0], [0.0, 0.0, 13.034]]}, "structure": {"method": "r²SCAN in VASP 6.6.1 (our patched build), on a k-mesh of 3×3×3, through Γ, with our own optimiser. PBEsol first relaxed 6 starts with no symmetry in a cell of 64 atoms: the dopant on its site, with its neighbours moved out or in, with a bond broken in either of two ways, and shaken. r²SCAN then relaxed the lowest few there, each with the symmetry that it nearly had, and the best once more with no symmetry and a bond stretched. A form with less symmetry is taken only if it's lower by about 0.03 eV. In r²SCAN, a dopant whose valence differs from the replaced atom's began with a moment, and unless one is given lost it, or was lower without it. A hybrid's own relaxation, which wasn't run, might trap a carrier that this leaves free.", "site": "Te site, beside 4 Cd", "point_group": "-43m", "keeps_the_site's_symmetry": true, "dopant's_move_ang": 0.0, "bonds_ang": ["Cd 2.506", "Cd 2.506", "Cd 2.506", "Cd 2.506"], "the_replaced_atom's_bonds_ang": ["Cd 2.822", "Cd 2.822", "Cd 2.822", "Cd 2.822"], "atoms_near_the_dopant_ang": ["P 0.000 0.000 0.000", "Cd -1.447 -1.447 -1.447", "Cd -1.447 1.447 1.447", "Cd 1.447 -1.447 1.447", "Cd 1.447 1.447 -1.447"]}, "lattice_strain": {"method": "r²SCAN in VASP 6.6.1 (our patched build): the doped cell's stress, less the undoped cell's and corrected for the plane waves' cutoff and the forces left on its atoms, over the host's stiffness. This is the strain that would free the cell, to first order, averaged over the dopant's orientations. It includes the free carriers' own effect. The bands below are at the undoped lattice, and the gap's further change is the undoped host's under this strain, in r²SCAN.", "known_error": "Against measured lattices, for 17 dopants in Si, Ge, diamond, GaAs, GaSb and two oxides, the median error in the strain over the dopants' density was 0.25 Å³, or 9%, with every sign right, which passed our check. In those oxides, Nb's in SrTiO₃ was 1% too large, and Sn's in In₂O₃ 37% too small. It has no layered host.", "mean_linear_strain_percent": -0.352, "linear_strain_over_the_dopants'_density_ang3": -7.8, "gap's_further_change_eV": 0.034}, "bands": {"method": "Each method is a self-consistent run in VASP 6.6.1 (our patched build) on the structure above, with a Gaussian smearing of 0.08 eV and no spin–orbit coupling. Our own script unfolds its orbitals by projecting them on the host's Bloch states. A doped cell's band edge is where most of the weight of the host's edge state has gone, so the dopant's own states may lie in the gap beyond it. Where the dopant splits degenerate states, an edge or valley is the mean of those that fold onto one k-point of the cell. Changes are from the same cell with no dopant, and an edge's own shift is against the mean potential at the cores of the host's atoms beyond the dopant's neighbours. A share on an atom is that of the weight within all the atoms' spheres. Carriers count as free where over half of their orbital (or 35%, if that gives a whole number of them) lies on the host's few states nearest the edge, or nearly all on its nearest dozen, and the edge itself holds some. Two filled orbitals that share one such state evenly count as one. The plane waves reach 330 eV, with the PAW files Cd_GW, P_GW and Te_GW. The undoped host's Fermi surface for that many carriers comes from fine k-meshes of its primitive cell, in the same method, at 0 K, and gives the rigid bands' values. The unfolded band's shift and slope at 4 pairs of k-points then give the values with the dopant, and those with the same carriers in a uniform background in its place. Those points lie away from the array's Bragg planes, on HSE06's surface for the nearest of 0.5, 1, 2 or 3 carriers in the cell. An ordered array also slows an orbital just by mixing in the host's states that it folds nearby, as a random alloy wouldn't. So the slope is divided by that which the same mixture of up to 14 of the nearest would have in the rigid bands. The Fermi level and the edges keep the array's repulsion between those states, except among nearly level ones, whose mean is taken. The optical mass is ne²/ε₀ωp², with ωp unscreened, so a measured plasma edge lies lower by about √ε∞. It has no enhancement by phonons. None of these functionals has the carriers' dynamical screening, which narrows a real doped crystal's gap, and only the hybrid has part of their exchange. The absorption edge is the lowest vertical transition that the carriers don't block, whether or not it's allowed, with no excitons or band tails. The band that holds no carriers is taken to shift as its edge does. The array folds host states near the valence edge onto each other, and the dopant's self-consistent potential mixes them. The scattering potential is the root-mean-square matrix element between those that first become nearly level, about 0.18 eV from the edge and 0.48 Å⁻¹ apart, times the cell's volume. Where a second band is nearly level at the same wavevector, the mean includes the element with it too, which may be zero by symmetry. In the Born approximation the rate of scattering between them goes as its square. It isn't a mobility, and says nothing of scattering between other states. It's left out where the dopant mixes them strongly with further levels.", "known_error": "The masses missed our check against measured plasma energies: for 10 pairs of host and dopant, HSE06's median error was 32%, and the meta-GGAs' 19 to 34%. In HSE06, Mo in In₂O₃ got no mass, and counts as a miss. P in Ge was within 1%, Sn in In₂O₃ about 10% too light, C in GaAs 45% too heavy, and Nb in SrTiO₃ 65% too light. Two labs' masses for Al in ZnO themselves differ by a factor of 1.8. The rise of the absorption edge, or of the Fermi level over the valence edge, missed our check: for 10 donors in oxides and GaN, HSE06's was always above the measured one, by a median of 0.24 eV, or 82%, and the meta-GGAs' by 0.23 to 0.29 eV. It had the right order in 39 of the 41 pairs of one lab's samples that differ by over 0.05 eV. The gap's narrowing by carriers missed our check: for Si in β-Ga₂O₃ and Zn in GaAs, HSE06 gave only about 12% of that inferred from measurements, and the meta-GGAs about 5%. In our tests on F in ZnO and Al in Si, a cutoff of 620 eV with finer grids moved the meta-GGAs' change of gap, Fermi level and mass by at most 1%. For Al in 54 atoms of Si, a finer k-mesh moved HSE06's by 3%, 1% and under 1%. The array's shape matters. For 147 dopants in two shapes of cell, scaled to one concentration, r²SCAN's change of gap differed by a median of 0.012 eV (28% of it), and for one in ten by over 0.04 eV, or more than its own size. Between two shapes of cell, for 120 donors and acceptors in r²SCAN, the dopant's effect on the Fermi level differed by a median of 0.006 eV (2% of its depth), and for one in ten by over 0.04 eV (9%). Its effect on the mass differed by under 4% of the mass for nine in ten. ", "HSE06, a screened hybrid": {"k_mesh": "2×2×2, shifted off Γ", "spin": "It was run without spin.", "outcome": "Each dopant gives 1 free hole to the host's valence band, or 4.5×10²⁰ cm⁻³.", "undoped_gap_eV": 1.543, "gap_change_eV": -0.046, "conduction_edge": {"shift_eV": 0.019, "weight_kept_percent": 100, "on_the_dopant_percent": 1.7}, "valence_edge": {"shift_eV": 0.065, "weight_kept_percent": 97, "on_the_dopant_percent": 3.7}, "free_holes": {"with_the_dopant": {"fermi_level_below_the_valence_edge_eV": 0.127, "fermi_level_below_the_conduction_edge_eV": 1.625, "absorption_edge's_rise_eV": 0.191, "optical_mass_in_electron_masses": 0.592, "unscreened_plasma_energy_eV": 1.03}, "undoped_in_a_uniform_background": {"gap_change_eV": 0.0, "fermi_level_below_the_valence_edge_eV": 0.133, "absorption_edge's_rise_eV": 0.243, "optical_mass_in_electron_masses": 0.582, "unscreened_plasma_energy_eV": 1.03}, "undoped_with_rigid_bands": {"fermi_level_below_the_valence_edge_eV": 0.131, "absorption_edge's_rise_eV": 0.241, "optical_mass_in_electron_masses": 0.584, "unscreened_plasma_energy_eV": 1.03, "states_at_the_fermi_level_per_eV_cm3": 5.2e+21}}, "band_at_the_fermi_surface": {"slope_over_the_undoped_band's": 0.99, "at_each_pair_of_k_points": [0.99, 0.99, 0.99, 0.98], "with_only_the_seven_nearest_put_down_to_the_array": 0.98, "with_the_array's_own_slowing": 0.96, "weight_kept_percent": 95, "on_the_dopant_percent": 4.5, "mostly_in_its_shell": "p", "on_the_replaced_atom_when_undoped_percent": 2.7}, "scattering_potential_for_holes_eV_ang3": 48.0}, "r²SCAN, a meta-GGA": {"k_mesh": "6×6×6, shifted off Γ", "spin": "It was run without spin.", "outcome": "Each dopant gives 1 free hole to the host's valence band, or 4.5×10²⁰ cm⁻³.", "undoped_gap_eV": 1.208, "gap_change_eV": -0.03, "conduction_edge": {"shift_eV": 0.02, "weight_kept_percent": 100, "on_the_dopant_percent": 1.7}, "valence_edge": {"shift_eV": 0.049, "weight_kept_percent": 97, "on_the_dopant_percent": 3.8}, "free_holes": {"with_the_dopant": {"fermi_level_below_the_valence_edge_eV": 0.12, "fermi_level_below_the_conduction_edge_eV": 1.298, "absorption_edge's_rise_eV": 0.197, "optical_mass_in_electron_masses": 0.619, "unscreened_plasma_energy_eV": 1.0}, "undoped_in_a_uniform_background": {"gap_change_eV": 0.014, "fermi_level_below_the_valence_edge_eV": 0.126, "absorption_edge's_rise_eV": 0.247, "optical_mass_in_electron_masses": 0.607, "unscreened_plasma_energy_eV": 1.01}, "undoped_with_rigid_bands": {"fermi_level_below_the_valence_edge_eV": 0.126, "absorption_edge's_rise_eV": 0.234, "optical_mass_in_electron_masses": 0.604, "unscreened_plasma_energy_eV": 1.02, "states_at_the_fermi_level_per_eV_cm3": 5.4e+21}, "rigid_bands'_change_with_spin_orbit_coupling": {"fermi_level's_depth_eV": 0.107, "optical_mass_percent": 9}}, "band_at_the_fermi_surface": {"slope_over_the_undoped_band's": 0.98, "at_each_pair_of_k_points": [0.97, 0.98, 0.98, 0.97], "with_only_the_seven_nearest_put_down_to_the_array": 0.97, "with_the_array's_own_slowing": 0.95, "weight_kept_percent": 94, "on_the_dopant_percent": 4.6, "mostly_in_its_shell": "p", "on_the_replaced_atom_when_undoped_percent": 2.6}, "scattering_potential_for_holes_eV_ang3": 47.0}, "TASK, a meta-GGA made for band gaps": {"k_mesh": "6×6×6, shifted off Γ", "spin": "It was run without spin.", "outcome": "Each dopant gives 1 free hole to the host's valence band, or 4.5×10²⁰ cm⁻³.", "undoped_gap_eV": 1.981, "gap_change_eV": -0.031, "conduction_edge": {"shift_eV": 0.024, "weight_kept_percent": 100, "on_the_dopant_percent": 1.6}, "valence_edge": {"shift_eV": 0.055, "weight_kept_percent": 97, "on_the_dopant_percent": 4.1}, "free_holes": {"with_the_dopant": {"fermi_level_below_the_valence_edge_eV": 0.12, "fermi_level_below_the_conduction_edge_eV": 2.07, "absorption_edge's_rise_eV": 0.188, "optical_mass_in_electron_masses": 0.626, "unscreened_plasma_energy_eV": 0.997}, "undoped_in_a_uniform_background": {"gap_change_eV": 0.016, "fermi_level_below_the_valence_edge_eV": 0.127, "absorption_edge's_rise_eV": 0.242, "optical_mass_in_electron_masses": 0.613, "unscreened_plasma_energy_eV": 1.01}, "undoped_with_rigid_bands": {"fermi_level_below_the_valence_edge_eV": 0.127, "absorption_edge's_rise_eV": 0.226, "optical_mass_in_electron_masses": 0.61, "unscreened_plasma_energy_eV": 1.01, "states_at_the_fermi_level_per_eV_cm3": 5.4e+21}}, "band_at_the_fermi_surface": {"slope_over_the_undoped_band's": 0.98, "at_each_pair_of_k_points": [0.97, 0.98, 0.98, 0.97], "with_only_the_seven_nearest_put_down_to_the_array": 0.96, "with_the_array's_own_slowing": 0.94, "weight_kept_percent": 93, "on_the_dopant_percent": 5.1, "mostly_in_its_shell": "p", "on_the_replaced_atom_when_undoped_percent": 2.6}, "scattering_potential_for_holes_eV_ang3": 53.0}, "LAK, a meta-GGA made for gaps and bonding": {"k_mesh": "6×6×6, shifted off Γ", "spin": "It was run without spin.", "outcome": "Each dopant gives 1 free hole to the host's valence band, or 4.5×10²⁰ cm⁻³.", "undoped_gap_eV": 1.41, "gap_change_eV": -0.029, "conduction_edge": {"shift_eV": 0.021, "weight_kept_percent": 100, "on_the_dopant_percent": 1.5}, "valence_edge": {"shift_eV": 0.05, "weight_kept_percent": 97, "on_the_dopant_percent": 3.9}, "free_holes": {"with_the_dopant": {"fermi_level_below_the_valence_edge_eV": 0.119, "fermi_level_below_the_conduction_edge_eV": 1.499, "absorption_edge's_rise_eV": 0.195, "optical_mass_in_electron_masses": 0.625, "unscreened_plasma_energy_eV": 0.998}, "undoped_in_a_uniform_background": {"gap_change_eV": 0.007, "fermi_level_below_the_valence_edge_eV": 0.125, "absorption_edge's_rise_eV": 0.238, "optical_mass_in_electron_masses": 0.612, "unscreened_plasma_energy_eV": 1.01}, "undoped_with_rigid_bands": {"fermi_level_below_the_valence_edge_eV": 0.126, "absorption_edge's_rise_eV": 0.231, "optical_mass_in_electron_masses": 0.61, "unscreened_plasma_energy_eV": 1.01, "states_at_the_fermi_level_per_eV_cm3": 5.5e+21}}, "band_at_the_fermi_surface": {"slope_over_the_undoped_band's": 0.98, "at_each_pair_of_k_points": [0.97, 0.98, 0.98, 0.97], "with_only_the_seven_nearest_put_down_to_the_array": 0.97, "with_the_array's_own_slowing": 0.95, "weight_kept_percent": 95, "on_the_dopant_percent": 4.7, "mostly_in_its_shell": "p", "on_the_replaced_atom_when_undoped_percent": 2.6}, "scattering_potential_for_holes_eV_ang3": 46.0}, "agreement": "The methods agree on the number of free carriers. At the undoped lattice the gap narrows in HSE06, r²SCAN, TASK and LAK. Against the rigid bands', the optical mass changes by no more than 8% in HSE06, r²SCAN, TASK and LAK."}, "run_times": ["PBEsol relaxation of a doped cell in VASP, 6 runs (64 atoms): 667 to 1,446 s each on 8 vCPUs (AMD EPYC, Intel Xeon).", "r²SCAN relaxation of a doped cell in VASP, 2 runs (64 atoms): 1,020 to 3,020 s each on 32 vCPUs (Intel Xeon).", "r²SCAN bands of the doped cell in VASP (64 atoms): 769 s on 32 vCPUs (AMD EPYC).", "r²SCAN stress of the doped cell in VASP (64 atoms): 1,265 s on 32 vCPUs (Intel Xeon).", "r²SCAN stress of the undoped cell in VASP (64 atoms): 1,179 s on 32 vCPUs (AMD EPYC).", "r²SCAN bands of the undoped cell in VASP (64 atoms): 1,021 s on 32 vCPUs (AMD EPYC).", "r²SCAN bands of the undoped cell with carriers in a uniform background in VASP (64 atoms): 1,431 s on 32 vCPUs (Intel Xeon).", "TASK bands of the doped cell in VASP (64 atoms): 1,199 s on 32 vCPUs (AMD EPYC).", "TASK bands of the undoped cell in VASP (64 atoms): 890 s on 32 vCPUs (AMD EPYC).", "TASK bands of the undoped cell with carriers in a uniform background in VASP (64 atoms): 1,110 s on 32 vCPUs (AMD EPYC).", "LAK bands of the doped cell in VASP (64 atoms): 1,669 s on 32 vCPUs (AMD EPYC).", "LAK bands of the undoped cell in VASP (64 atoms): 1,270 s on 32 vCPUs (AMD EPYC).", "LAK bands of the undoped cell with carriers in a uniform background in VASP (64 atoms): 997 s on 32 vCPUs (Intel Xeon).", "HSE06 bands of the doped cell in VASP (64 atoms): 6,588 s on 32 vCPUs (AMD EPYC).", "HSE06 bands of the undoped cell in VASP (64 atoms): 6,530 s on 32 vCPUs (Intel Xeon).", "HSE06 bands of the undoped cell with carriers in a uniform background in VASP (64 atoms): 6,191 s on 32 vCPUs (Intel Xeon)."]}